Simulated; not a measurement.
{"formula": "ZrCoSb", "space_group": "F-43m", "property": "the elastic constants, and the bulk, shear and Young's moduli", "method": {"name": "small strains, starting from the crystal as relaxed in optB88-vdW", "program": "VASP 6.6.1", "run_in": "optB88-vdW", "as_run": ["VASP strained the relaxed crystal, in optB88-vdW."], "in_general": "The cell is strained slightly along each independent direction, its atoms are relaxed, and the elastic constants are read from the stresses, in the ground state's own method and magnetic order. The moduli are Hill's means for a dense polycrystal at 0 K. They say how a perfect crystal gives at first, and nothing of when it yields or breaks. Our DFT code, VASP or ABINIT gives the forces and stresses, and our own scripts fit the constants to them. Outside our DFT code they also relax the atoms, and they correct VASP's stress for its cutoff."}, "notes": ["VASP strained the relaxed crystal, in optB88-vdW."], "structure": {"cell": {"a": 6.093}, "sites": [["Zr", "4a", 0, 0, 0], ["Co", "4c", 0.25, 0.25, 0.25], ["Sb", "4b", 0.5, 0.5, 0.5]], "relaxed_in": "optB88-vdW", "starting_structure": "a calculated one from the Open Quantum Materials Database"}, "values": {"bulk_modulus_in_GPa": 137, "shear_modulus_in_GPa": 76, "Young's_modulus_in_GPa": 193}, "notes_on_the_results": {"notes": ["Elastic constants in GPa (atoms relaxed under strains of about 1%): C₁₁ = 266, C₁₂ = 72.4, C₄₄ = 65.3.", "A polycrystal, by Hill's mean: bulk modulus 137 GPa, shear modulus 76.4 GPa, Young's modulus 193 GPa, Poisson's ratio 0.26."]}, "run_times": {"this_calculation": ["The learned potential PET-OMat, finite-difference Hessian to precondition DFT's relaxation, 2 runs (3 atoms): 8 s each on 4 vCPUs (Intel Xeon).", "VASP, optB88-vdW relaxation in a fixed cell for the elastic constants, 2 runs (3 atoms, 7×7×7 k-mesh, 2 steps): 57 to 59 s each on 16 vCPUs (Intel Xeon).", "Together these used 32 vCPU-minutes."]}}